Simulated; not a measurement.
{"formula": "LaY4Ag", "space_group": "P4/mmm", "property": "a calculation that gave no result", "of": {"calculation": "magnetocrystalline anisotropy", "settings": {"functional": "r2SCAN", "self-consistent": false}}, "method": {"name": "magnetocrystalline anisotropy, for the crystal as relaxed in r²SCAN", "program": "dft"}, "caution": "The crystal's structure or ground state is in some doubt; see the notes after the results.", "structure": {"cell": {"a": 3.69, "c": 13.523}, "sites": [["La", "1a", 0, 0, 0], ["Y", "2g", 0, 0, 0.3674], ["Y", "2h", 0.5, 0.5, 0.1862], ["Ag", "1d", 0.5, 0.5, 0.5]], "relaxed_in": "r²SCAN", "starting_structure": "a calculated one from the Alexandria database"}, "ground_state": {"method": "r²SCAN", "program": "dft", "energy_above_hull_meV_per_atom": 33, "magnetic_order": "antiferromagnetic"}, "notes_on_the_results": {"notes": ["The anisotropy is not settled, since the spins' response to spin–orbit coupling could not be solved.", "The remaining notes are on the crystal's structure and ground state.", "DFT often gives a metal weak moments that the real one lacks, so this one's may not be real."]}, "run_times": {"this_calculation": ["r²SCAN single point with force-theorem magnetic anisotropy, stopped by an error, 2 runs (12 atoms, 98 k-points, spin-polarised): 91 to 99 s each on 16 vCPUs (AMD EPYC)."]}}